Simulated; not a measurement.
{"formula": "Cs2CdGe3S8", "space_group": "P2_12_12_1", "property": "relaxed structure and ground state", "method": {"name": "B3LYP", "program": "dft", "in_general": "The crystal is relaxed with density functional theory in a plane-wave PAW code, using B3LYP, a hybrid functional that was fitted to molecules, with a fifth of exact exchange, with spin. DFT starts from a learned potential's guess (PET-MAD or PET-OMat) where that lies near the starting structure, and from the starting structure too where the guess goes far. A few collinear magnetic orders are tried wherever a moment survives, and the relaxation keeps the starting symmetry unless such an order lowers it. All this is at 0 K, for perfectly ordered crystals, without zero-point energy, spin–orbit coupling, a Hubbard U or long-range dispersion forces. Here r²SCAN relaxes each crystal first and searches its magnetic orders. B3LYP then relaxes it again on a coarser k-mesh, and its energy is corrected to the usual mesh by the change that r²SCAN shows between the two. In HSE06, where we tested it, that leaves an error of about 2 meV per atom in an insulator, and up to 20 in a metal. Where both functionals give a crystal no moments and a gap of over 0.15 eV, and r²SCAN shows that the coarser mesh displaces its structure, that is corrected in the same way."}, "structure": {"cell": {"a": 7.664, "b": 14.161, "c": 17.582}, "sites": [["Cs", "4a", 0.2247, 0.2166, 0.3458], ["Cs", "4a", 0.2499, 0.1393, 0.9353], ["Cd", "4a", 0.0321, 0.9899, 0.6444], ["Ge", "4a", 0.0365, 0.5351, 0.351], ["Ge", "4a", 0.2232, 0.541, 0.6842], ["Ge", "4a", 0.2388, 0.542, 0.0235], ["S", "4a", 0.0034, 0.1017, 0.7596], ["S", "4a", 0.0213, 0.4382, 0.2456], ["S", "4a", 0.0102, 0.0913, 0.5214], ["S", "4a", 0.0241, 0.4293, 0.451], ["S", "4a", 0.2031, 0.121, 0.1463], ["S", "4a", 0.2014, 0.3908, 0.6379], ["S", "4a", 0.2381, 0.3904, 0.068], ["S", "4a", 0.231, 0.3757, 0.8521]], "relaxed_in": "B3LYP", "starting_structure": "a measured one from the Crystallography Open Database", "before_relaxation": {"space_group": "P2_12_12_1", "cell": {"a": 7.419, "b": 12.51, "c": 17.084}, "sites": [["Cs", "4a", 0.231, 0.1928, 0.3487], ["Cs", "4a", 0.2479, 0.1322, 0.9452], ["Cd", "4a", 0.0298, 0.9992, 0.6518], ["Ge", "4a", 0.029, 0.5297, 0.3461], ["Ge", "4a", 0.2315, 0.5481, 0.6774], ["Ge", "4a", 0.239, 0.5552, 0.0172], ["S", "4a", 0.0041, 0.1182, 0.7701], ["S", "4a", 0.009, 0.4218, 0.2393], ["S", "4a", 0.0097, 0.1158, 0.5307], ["S", "4a", 0.0124, 0.4124, 0.448], ["S", "4a", 0.2104, 0.1294, 0.15], ["S", "4a", 0.2138, 0.3768, 0.6371], ["S", "4a", 0.2323, 0.3833, 0.056], ["S", "4a", 0.2336, 0.3716, 0.8437]]}}, "values": {"volume_Å3_per_atom": 34.08, "density_g_per_cm3": 2.97, "formation_energy_eV_per_atom": -0.816, "band_gap_eV": 3.7, "least_direct_gap_eV": 3.7, "magnetic_order": "none"}, "measured": ["Measured at an unlisted temperature: a = 7.419 Å, b = 12.510 Å and c = 17.084 Å (Morris et al., Chemistry of Materials, 2013; COD 4001809). The relaxed volume is 20.3% larger. In the measured cell, the relaxed fractional coordinates put the farthest atom 0.34 Å from its measured place. One Cd atom's 4 nearest S in the measured crystal lie at a mean of 2.52 Å, and in the relaxed one the same atoms lie at a mean of 2.58 Å. Either the calculation or the measurement may be at fault, since published coordinates are often much less sure than the cell."], "notes_on_the_results": {"notes": ["Relaxed Cs₂CdGe₃S₈: space group P2_12_12_1, 56 atoms in the primitive cell, 34.08 Å³ per atom, 2.97 g/cm³", "Neighbours: Cs1 has 8 S at 3.76 to 4.30 Å [2 more S at 4.66 to 4.72 Å]. Cs2 has 9 S at 3.66 to 4.25 Å [2 more S at 5.06 to 5.10 Å]. Cd has 4 S at 2.57 to 2.60 Å [CdS₄ tetrahedron, angles 104 to 116°]. Ge1, Ge2 and Ge3 have 4 S at 2.17 to 2.31 Å [GeS₄ tetrahedron, angles 95 to 118°]. S1 and S5 have 1 Ge at 2.17 to 2.20 Å, 1 Cd at 2.57 to 2.58 Å (Ge–S–Cd 101 to 109°) and 2 Cs at 3.66 to 3.82 Å. S2, S4 and S6 have 2 Ge at 2.26 to 2.31 Å (85 to 106° apart) and 2 Cs at 3.86 to 4.30 Å. S3 has 1 Ge at 2.18 Å, 1 Cd at 2.60 Å (Ge–S–Cd 100°) and 3 Cs (1 at 3.92, 1 at 4.04 and 1 at 4.20 Å). S7 has 2 Ge at 2.28 Å (85° apart) and 3 Cs (1 at 3.77, 1 at 3.95 and 1 at 4.25 Å). S8 has 1 Ge at 2.18 Å, 1 Cd at 2.59 Å (Ge–S–Cd 106°) and 1 Cs at 3.66 Å. The shortest Ge–Ge distance is 3.07 Å and Cd–Ge 3.67 Å.", "Formation energy: −0.816 eV per atom, from bcc Cs (space group Im-3m), hcp Cd (space group P6_3/mmc), Ge (space group Fd-3m) and orthorhombic S₈ (space group Fddd).", "Magnetism: no moments.", "r²SCAN had relaxed the crystal to 29.95 Å³ per atom.", "Band gap (B3LYP): 3.70 eV, direct, at Γ. On this structure r²SCAN's gap is 2.73 eV, and direct."]}, "run_times": {"this_calculation": ["The learned potential PET-MAD, first guess at the structure, which DFT may not use (56 atoms): 31 s on 4 vCPUs (Intel Xeon).", "r²SCAN single point, 3 runs (56 atoms): from 32 s (8 k-points, spin-polarised) to 63 s (24 k-points) on 16 vCPUs, summing to 2.4 min.", "r²SCAN single point (56 atoms, 4 k-points): 57 s on 4 vCPUs (Intel Xeon).", "r²SCAN relaxation (56 atoms, 8 k-points, 6 steps): 27 s on 16 vCPUs (AMD EPYC).", "B3LYP relaxation, 2 runs (56 atoms, 4 k-points): 1.7 min (2 steps) and 3.0 min (8 steps) on 32 vCPUs (AMD EPYC).", "r²SCAN single point with band energies, 3 runs (56 atoms, 6 k-points): from 44 s (bands at 9 k-points) to 2.0 min (bands at 30 k-points) on 16 vCPUs (Intel Xeon), summing to 3.8 min.", "B3LYP single point with band energies (56 atoms, 4 k-points, bands at 2 k-points): 1.9 min on 32 vCPUs (AMD EPYC).", "Together these used 5.4 vCPU-hours."]}}